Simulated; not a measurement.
{"formula": "SmAgAs2", "space_group": "P4/nmm", "property": "optical response and colour of a metal", "method": {"name": "r²SCAN", "program": "our DFT code", "known_error": "In our tests on 21 metals, its reflectance near 633 nm missed the measured one by 4 percentage points in the median, but by 19 to 28 in copper, TiN and AuAl₂, and in an earlier test by 38 in VN."}, "notes": ["The spectrum is that of independent particles, without local fields or spin–orbit coupling. The free electrons' damping isn't calculated, but taken as 0.1 eV. The transitions between bands are smeared by 0.1 eV, and their lifetimes, which would smooth peaks and dips, are left out.", "A reflectance is a flat surface's at normal incidence, and the colour is that of its mirror reflection in daylight. They and ε are means over polarisations. The film is free-standing and has that mean ε, and the sunlight is AM1.5G. The sphere is far smaller than the wavelength, and a value for a range is a mean over photon energy. The dip is the lowest clear local minimum from 390 to 750 nm, and its place is only rough.", "r²SCAN puts the filled d bands of Ag too high, so any transitions from them begin too low, in a true metal by some tenths of an eV. The 4f electrons of Sm are held in the core, so every transition from or to them is missing.", "The lowest plasmon is taken as the first energy at which ε₁ rises through zero with an ε₂ under 2, or under 5 if that zero is sharp. The strongest peak of energy loss can lie far higher. Over 8 eV ε₁ often grazes zero, so the plasmon can be many eV wide, and another zero could have counted. Its energy hasn't been tested against measurement.", "The remaining notes are on the crystal's structure and ground state.", "A real form can lie above another if it is made at high pressure or temperature. DFT can also misrank two forms, as r²SCAN puts rutile above anatase, and hcp Co above bcc.", "Sm is calculated as trivalent, with its 4f electrons held in the core, so their moment and levels are left out. Its PAW file is pslibrary's, regenerated with an added f projector that was set by agreement with VASP."], "caution": "The crystal's structure or ground state is in some doubt; see the notes after the results.", "values": {"unscreened_plasma_energy_of_free_electrons_eV": 4.98, "least_unscreened_plasma_energy_over_polarisations_eV": 1.08, "polarisation_of_plasmon_and_onset": "across c", "lowest_plasmon_eV": 15.1, "interband_onset_eV": null, "reflectance_percent": {"450 nm": 40, "550 nm": 45, "633 nm": 46, "650 nm": 47}, "permittivity_at_633_nm": {"ε1": 4.4, "ε2": 13}, "dip_in_reflectance": {"wavelength_nm": 410, "reflectance_percent": 37}, "interband_ε2": {"0.5 eV": 24, "0.75 eV": 13, "1 eV": 12, "1.25 eV": 11, "1.5 eV": 9.6, "2 eV": 12, "3 eV": 10, "5 eV": 8.5}, "colour_CIELAB": {"L*": 72, "a*": 1, "b*": 6, "C*": 6}, "sunlight_absorbed_by_an_opaque_piece_percent": 47, "daylight_through_a_10_nm_film_percent": 35, "width_of_hyperbolic_range_eV": 0.99, "absorption_of_a_small_sphere_in_water_um2_per_um3": {"400 to 700 nm": 17, "700 to 1350 nm": 7.3}, "mean_interband_ε2_from_800_to_2500_nm": 13}, "structure": {"origin_choice": 2, "cell": {"a": 4.001, "c": 10.571}, "sites": [["Sm", "2c", 0.25, 0.25, 0.2742], ["Ag", "2a", 0.75, 0.25, 0], ["As", "2b", 0.75, 0.25, 0.5], ["As", "2c", 0.25, 0.25, 0.8201]], "relaxed_in": "r²SCAN", "starting_structure": "a calculated one from the Materials Project"}, "ground_state": {"method": "r²SCAN", "program": "our DFT code", "energy_above_hull_meV_per_atom": 14, "magnetic_order_without_4f_moments": "none"}, "notes_on_the_results": {"notes": ["The free electrons' plasma energy is 4.98 eV (6.1 across c and 1.1 along c). The plasmon is given for light polarised across c, where the crystal conducts best. That polarisation's ε₁ first rises through zero at 2.38 eV, but with an ε₂ of 8.5 that is too damped to count as a plasmon. The lowest zero that is sharp, or has little loss, is the plasmon at 15.10 eV.", "Up to 8 eV, the mean ε₂ of the transitions between bands has a local peak of 13 at 4.0 eV. For light polarised across c, the ε₂ of the transitions between bands is already over 1 at 0.3 eV, the lowest energy that is looked at, so no onset is given. A clear window, in which it stays under 1 just above the plasmon, is looked for only where the plasmon lies under 5 eV.", "At 633 nm, by axis, ε is −1.3 + 12i across c and 16 + 14i along c. Depending on the polarisation, it reflects 47% across c and 44% along c, a contrast of 3 points.", "The absorption of a small sphere of it in water has no strong, clear peak between 0.5 and 5 eV, but rises to 59 μm² per μm³ by 5 eV. The sphere's plasmon needs ε₁ near −3.5 and a small ε₂.", "From 0.35 eV to 1.34 eV the crystal is hyperbolic: ε₁ is negative for one polarisation and positive for another, and in both larger in size than ε₂. The loss matters least at 0.72 eV, where ε is −65 + 27i across c and 20 + 7.7i along c. Its lower end is set by the positive ε₁, and just beyond it ε is 11 + 11i along c. Its upper end is set by the negative ε₁, and just beyond it ε is −11 + 11i across c.", "The remaining notes are on the crystal's structure and ground state.", "Another structure of this formula, one from the Materials Project in space group Pnma, lies 9 meV per atom below the crystal."]}, "run_times": {"this_property": ["Our DFT code, r²SCAN single point with independent-particle optics (8 atoms, 384 k-points, 59 empty bands): 25 min on 4 vCPUs (AMD EPYC)."]}}